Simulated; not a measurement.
{"material": "Ca", "structure_type": "space group Fm-3m", "space_group": "Fm-3m (225)", "method": "Plane-wave PAW DFT, on a perfect, fully ordered crystal. r²SCAN, PBEsol and RPBE each relaxed it at 0 K within its space group, and searched its primitive cell for a lower electronic or magnetic state. Each keeps its own lattice. The main method is r²SCAN, whose lattice and moments any further method takes, with no such search. Spin–orbit coupling is left out unless it's named. The linearised Boltzmann equation was solved with harmonic phonons and their couplings from density-functional perturbation theory. It leaves out thermal expansion, anharmonicity, defects, and scattering by other electrons or by spins. A mean resistivity is that of the mean conductivity. A mean free path is the Fermi surface's ρλ over the resistivity, unless it's weighted by the current.", "lab_check": "This method passed its lab check on elemental metals. At room temperature the main method differed from the measured phonon-limited resistivities of 7 nonmagnetic cubic metals by 8% on average (6 too low), and gave no value for one hexagonal one. In the one magnet, whose scattering by spins it leaves out, it was 55% too low. It differed from less certain values for Ru by 13% on average (all too low).", "conventional_cell_by_method": {"r²SCAN": {"a_A": 5.567}, "PBEsol": {"a_A": 5.4549}, "RPBE": {"a_A": 5.6213}}, "primitive_cell_in_r²SCAN": {"vectors_A": [[0.0, 2.7835, 2.7835], [2.7835, 0.0, 2.7835], [2.7835, 2.7835, 0.0]], "fractional_sites": [["Ca", 0.0, 0.0, 0.0]]}, "doubts": ["Some of these results are doubtful; see the notes after them."], "by_method": {"r²SCAN": {"resistivity_uohm_cm": {"295 K": 6.03, "373 K": 7.61, "673 K": 13.3}, "at_295_K": {"mean_free_path_nm": 21.1, "current_weighted_mean_free_path_nm": 22.9}, "on_the_0_K_Fermi_surface": {"electron_phonon_coupling": 0.131, "transport_coupling": 0.117, "log_mean_phonon_meV": 12.8, "squared_plasma_energy_eV2": 21.7}}, "PBEsol": {"resistivity_uohm_cm": {"295 K": 9.96, "373 K": 12.5, "673 K": 19.7}, "at_295_K": {"mean_free_path_nm": 12.6, "current_weighted_mean_free_path_nm": 14.3}, "on_the_0_K_Fermi_surface": {"electron_phonon_coupling": 0.148, "transport_coupling": 0.153, "log_mean_phonon_meV": 11.8, "squared_plasma_energy_eV2": 17.0}}, "RPBE": {"resistivity_uohm_cm": {"295 K": 6.57, "373 K": 8.37, "673 K": 14.8}, "at_295_K": {"mean_free_path_nm": 19.0, "current_weighted_mean_free_path_nm": 20.6}, "on_the_0_K_Fermi_surface": {"electron_phonon_coupling": 0.129, "transport_coupling": 0.116, "log_mean_phonon_meV": 12.3, "squared_plasma_energy_eV2": 19.7}}}, "mean_resistivity_at_295_K": {"range_across_methods_as_percent_of_their_mean": 52.0, "over_copper's_in_the_same_functional": {"r²SCAN": 3.63, "PBEsol": 6.14, "RPBE": 3.52}}, "convergence_in_r²SCAN_at_295_K": {"meshes": {"electrons": [20, 20, 20], "phonons": [4, 4, 4], "scattering": [20, 20, 20]}, "compared_with": {"electrons": [30, 30, 30], "phonons": [6, 6, 6], "scattering": [28, 28, 28]}, "largest_change_of_the_resistivity_along_an_axis_percent": -0.3}, "notes_on_the_results": {"doubts": ["In r²SCAN the search found a spin-polarised state 18 meV an atom lower, with next to no net moment on any atom. It wasn't taken, so the values are those of the state without spin. r²SCAN tends to overstate metals' magnetism, so the real crystal may have no such state."]}, "run_times": ["r²SCAN relaxation of the crystal, with a search for lower electronic states, in the DFT code (1 atoms): 40 s on 32 vCPUs (Intel Xeon).", "PBEsol relaxation of the crystal, with a search for lower electronic states, in the DFT code (1 atoms): 14 s on 32 vCPUs (AMD EPYC).", "RPBE relaxation of the crystal, with a search for lower electronic states, in the DFT code (1 atoms): 12 s on 32 vCPUs (Intel Xeon).", "r²SCAN phonons and phonon-limited resistivity, in the DFT code (1 atoms): 29 s on one H100.", "PBEsol phonons and phonon-limited resistivity, in the DFT code (1 atoms): 143 s on 32 vCPUs (Intel Xeon).", "RPBE phonons and phonon-limited resistivity, in the DFT code (1 atoms): 100 s on 32 vCPUs (Intel Xeon).", "r²SCAN phonons and phonon-limited resistivity, in the DFT code, 2 runs (1 atoms): 94 to 145 s each on 32 vCPUs (AMD EPYC, AMD EPYC 9755).", "PBEsol phonons and phonon-limited resistivity, in the DFT code (1 atoms): 25 s on one H100.", "RPBE phonons and phonon-limited resistivity, in the DFT code (1 atoms): 30 s on one H100."]}